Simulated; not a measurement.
{"formula": "La2Cu2Sn", "space_group": "Cmmm", "property": "relaxed structure and formation energy", "method": {"name": "r²SCAN", "program": "dft", "known_error": "On alloys and other crystals with few anions or none in our tests, it missed measured formation enthalpies by 0.05 eV per atom and volumes by 1.5% on average. Its competing phases and elements may have used any of our builds. Put on one zero, their energies agreed within 0.13 meV per atom in nine of ten, but about one magnetic run in fifty ended in another state."}, "notes": ["A learned potential took the relaxation's first steps, and DFT finished it. No distortion of lower symmetry was looked for, except any that an order of spins or orbitals brings, so the crystal may be unstable against one.", "The values with spin–orbit coupling rest on a further run, with no atom moved. All the others leave it out.", "The hull is built from a list of measured and predicted phases of these elements, in the same method. Most of those were relaxed by a learned potential and then loosely by DFT, which in a few left the potential's cell as it was.", "In our tests the cohesive energies of 22 transition metals missed by 0.4 eV per atom on average, and a compound carries its elements' errors in proportion.", "The states at the Fermi level are averaged over about 0.1 eV.", "The formation energy is relative to double hcp La, fcc Cu and grey Sn.", "Our list of phases has no other structure of this formula, so none was compared.", "r²SCAN puts grey tin, the reference for Sn, about 0.1 eV per atom too far below white tin, the metal (against the real difference in Mehl et al., arXiv:2010.07168). So a metal's formation energy can be about 0.1 eV too high for each Sn atom, as our fit to measured intermetallics also finds, with a wide scatter. That changes its energy above the hull only where elemental Sn is a competing phase."], "structure": {"cell": {"a": 4.455, "b": 14.113, "c": 3.863}, "sites": [["La", "4i", 0, 0.1286, 0], ["Cu", "4j", 0, 0.2959, 0.5], ["Sn", "2c", 0.5, 0, 0.5]], "relaxed_in": "r²SCAN", "before_relaxation": {"source": "a calculated one from the Alexandria database", "space_group": "Cmmm", "cell": {"a": 4.489, "b": 14.389, "c": 3.779}, "sites": [["La", "4i", 0, 0.1282, 0], ["Cu", "4j", 0, 0.296, 0.5], ["Sn", "2c", 0.5, 0, 0.5]]}}, "values": {"formation_energy_eV_per_atom": -0.47, "energy_above_hull_meV_per_atom": 53, "cohesive_energy_eV_per_atom": 4.25, "band_gap_eV": 0.0, "states_at_fermi_level_per_eV_per_atom": 0.7, "unenhanced_sommerfeld_coefficient_mJ_per_K2_per_mol_of_atoms": 1.65, "density_g_per_cm3": 7.16, "volume_Å3_per_atom": 24.29, "magnetic_order": "none", "formation_energy_with_spin_orbit_eV_per_atom": -0.473, "band_gap_with_spin_orbit_eV": 0.0, "states_at_fermi_level_with_spin_orbit_per_eV_per_atom": 0.7, "dimensions_of_bonding": 3, "is_polar": false, "nearest_neighbours_Å": {"Cu–Cu": 2.58, "Cu–Sn": 2.88, "La–Cu": 3.05}, "neighbours": {"La": "6 Cu (2 at 3.05 and 4 at 3.14 Å), 4 Sn at 3.46 Å and 3 La (1 at 3.63 and 2 at 3.86 Å)", "Cu": "2 Cu at 2.58 Å (120° apart), 1 Sn at 2.88 Å and 6 La (2 at 3.05 and 4 at 3.14 Å)", "Sn": "2 Cu at 2.88 Å (180° apart) and 8 La at 3.46 Å"}, "shortest_distances_of_other_pairs_Å": {"Sn–Sn": 3.86}, "lowest_mixture_of_other_formulas": [{"formula": "La4Sn3", "space_group": "I-43d", "share_of_atoms": 0.467, "formation_energy_eV_per_atom": -0.931, "structure_is_by_analogy": true}, {"formula": "LaCu2", "space_group": "P6/mmm", "share_of_atoms": 0.267, "formation_energy_eV_per_atom": -0.195, "structure_is_from": "the Materials Project"}, {"formula": "LaCu5", "space_group": "P6/mmm", "share_of_atoms": 0.267, "formation_energy_eV_per_atom": -0.137, "structure_is_from": "the Materials Project"}], "energy_above_that_mixture_meV_per_atom": 53}, "notes_on_the_results": {"notes": ["The relaxed crystal is itself among the listed phases, one from Alexandria.", "No lower state came from starting with parallel or opposed spins."]}, "run_times": {"relaxation_and_ground_state": ["The learned potential PET-MAD, first guess at the structure, which DFT may not use (5 atoms): 11 s on 4 vCPUs (AMD EPYC).", "r²SCAN single point, 11 runs: from 7 s (5 atoms, 270 k-points, light settings) to 22 s (10 atoms, 144 k-points, spin-polarised, light settings) on 4 vCPUs (AMD EPYC), summing to 2.6 min.", "r²SCAN single point, 2 runs (10 atoms, 144 k-points, spin-polarised, light settings): 10 to 17 s each on 16 vCPUs (AMD EPYC).", "r²SCAN relaxation (5 atoms, 336 k-points, 5 steps): 21 s on 4 vCPUs (AMD EPYC).", "r²SCAN single point with band energies (5 atoms, 336 k-points, bands at 310 k-points): 20 s on 4 vCPUs (AMD EPYC).", "r²SCAN single point with density of states (5 atoms, 160 k-points, 1,280-point k-mesh for the density of states): 18 s on 4 vCPUs (AMD EPYC).", "r²SCAN+SOC single point with density of states (5 atoms, 160 k-points, 1,280-point k-mesh for the density of states): 13 s on 16 vCPUs (AMD EPYC).", "Together these used 26 vCPU-minutes."]}}